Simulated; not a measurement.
{"material": "amorphous Sb₃₄P₁₄Te₅₂", "nominal_atomic_percent": {"P": 14.0, "Sb": 34.0, "Te": 52.0}, "how_its_cells_were_made": "A learned potential (a NEP) cooled 6 melts of about 100 atoms (starting temperature 1200 K) at 0.7 to 6.3 K/ps, under 0.3 GPa, and another, PET-MAD, annealed them. VASP, in r²SCAN+rVV10 without spin, then relaxed each glass's atoms and volume at 0 K. The melts were cooled under a load, which was chosen to bring six trial glasses near their measured densities. So fast a quench leaves more disorder than a real glass has, and the composition may really crystallise or unmix.", "cell": "Number 3 of 6. One cell's values scatter about the glass's.", "atoms_in_the_cell": {"P": 14, "Sb": 34, "Te": 52}, "structure": {"method": "A learned potential's quench, last relaxed in r²SCAN+rVV10 by our DFT code.", "cubic_cell_side_angstrom": 14.927, "positions_angstrom": {"P": [[9.68, 4.69, 6.45], [8.97, 9.26, 4.2], [11.46, 8.15, 6.82], [11.75, 7.11, 4.89], [11.01, 10.29, 6.32], [11.91, 3.53, 4.39], [8.54, 6.4, 5.71], [8.75, 9.73, 6.4], [11.0, 1.86, 5.52], [9.17, 3.0, 5.05], [11.84, 5.14, 5.94], [9.69, 7.15, 3.99], [9.28, 7.74, 7.29], [11.03, 10.14, 4.09]], "Sb": [[9.65, 9.25, 12.66], [2.96, 7.83, 6.46], [12.18, 0.54, 13.28], [11.33, 1.68, 8.21], [1.67, 13.44, 6.58], [0.1, 6.21, 2.88], [6.95, 7.96, 9.23], [6.21, 5.16, 8.6], [12.85, 8.98, 9.43], [5.96, 4.48, 0.07], [7.59, 14.88, 9.53], [10.24, 5.57, 14.29], [9.51, 14.8, 11.7], [12.87, 13.35, 6.06], [1.68, 0.36, 2.76], [14.61, 9.76, 5.4], [3.53, 5.84, 11.48], [13.3, 3.33, 0.87], [1.14, 1.83, 9.78], [0.77, 8.07, 13.8], [2.59, 1.01, 13.97], [6.66, 0.13, 14.76], [7.45, 10.62, 1.84], [6.67, 7.42, 14.45], [9.19, 2.74, 1.99], [12.75, 12.68, 1.71], [11.37, 12.93, 10.41], [3.78, 9.82, 0.73], [11.95, 7.51, 12.99], [5.43, 11.53, 7.2], [0.79, 12.53, 14.1], [4.23, 12.96, 11.03], [5.35, 2.38, 3.86], [14.15, 4.98, 11.37]], "Te": [[9.22, 8.07, 0.6], [2.95, 13.43, 0.88], [14.22, 11.57, 7.84], [11.94, 3.34, 12.95], [6.02, 4.27, 11.27], [2.95, 6.19, 3.61], [11.39, 1.0, 1.59], [13.04, 9.91, 0.94], [0.85, 7.39, 11.01], [3.39, 7.18, 14.6], [3.13, 2.53, 1.5], [5.82, 8.4, 2.41], [11.82, 5.63, 1.69], [0.6, 5.22, 0.23], [14.55, 4.0, 8.74], [10.27, 13.99, 7.75], [6.64, 4.73, 2.78], [5.72, 12.37, 3.3], [13.27, 0.3, 10.69], [14.62, 0.57, 6.84], [4.61, 8.62, 10.81], [5.96, 11.0, 14.3], [9.08, 2.65, 9.62], [14.77, 12.69, 3.73], [8.68, 13.24, 13.93], [7.37, 12.76, 5.48], [3.56, 14.76, 4.86], [8.0, 2.6, 14.06], [3.79, 14.29, 8.46], [3.18, 3.99, 5.28], [6.0, 8.79, 6.52], [5.53, 0.49, 11.63], [2.44, 10.35, 5.18], [1.76, 3.28, 12.18], [8.16, 6.88, 11.91], [11.72, 6.41, 10.38], [7.16, 2.1, 6.22], [13.88, 10.32, 11.81], [10.23, 10.03, 9.72], [0.41, 9.12, 2.3], [14.32, 3.13, 3.77], [7.62, 0.48, 2.6], [14.77, 0.61, 14.88], [0.13, 7.26, 6.67], [2.43, 10.45, 13.03], [3.62, 2.36, 8.43], [11.95, 11.83, 13.16], [2.98, 9.72, 8.84], [10.49, 12.5, 3.44], [3.34, 5.36, 8.6], [1.55, 13.93, 11.74], [6.97, 11.82, 9.53]]}}, "density": {"method": "The volume that VASP's r²SCAN+rVV10 gave after the learned potential's quench.", "known_error": "It was about 4% under the measured density in 32 chalcogenide glasses and films.", "g_per_cm3": 5.6}, "thermal_conductivity": {"method": "Calculated by the harmonic theory of Allen and Feldman, in r²SCAN+rVV10 without spin, by our plane-wave PAW DFT code. That relaxed the cell's atoms again at its volume, to 0.003 eV/Å, and found its force constants by perturbation theory, at 300 eV and Γ. They were interpolated to 4×4×4 wavevectors. The long-ranged forces of the Born charges are left out in this cell, and the levels there are smeared by 0.05 eV. A mode's diffusivity sums its couplings to the others by the heat flux, and we gave that sum's delta function a Gaussian's standard deviation of 0.31 meV, which is four spacings of the lower half of the modes. The modes have Bose–Einstein statistics, and the structure is frozen at every temperature. Anharmonicity, the long free paths of sound waves, any electrons' heat and a film's interfaces are left out.", "known_error": "It usually reads low, and it failed its check on changes. For about 35 chalcogenide glasses and films at room temperature, it gave a median of about 0.75 of the measured value, and 0.6 to 1.15 for eight in ten. Most bulk selenides read about 0.7, as did Ge₂Sb₂Te₅, the best-measured film, while one laboratory's films and two Te-rich glasses mostly read high. It followed the changes among bulk Ge–Ga–Se glasses, but among like tellurides it did worse than assuming none. Other temperatures are unchecked, and many such glasses soften or crystallise below 600 K.", "at_300_k_w_per_m_k": 0.164, "along_x_y_and_z_at_300_k_w_per_m_k": [0.163, 0.171, 0.158], "by_temperature_w_per_m_k": {"100 K": 0.153, "150 K": 0.16, "200 K": 0.162, "250 K": 0.164, "300 K": 0.164, "400 K": 0.165, "500 K": 0.165, "600 K": 0.165}, "notes_on_the_results": {"cautions": ["Its response to a field was very uneven, or off by over 10% by the program's estimate, so it was run again without the field."]}}, "notes_on_the_results": {"remarks": ["3 of the 6 melts showed Bragg peaks at first, and ended amorphous only when cooled again, faster."]}, "run_times": ["r²SCAN+rVV10 relaxation, perturbation theory with a field and Allen–Feldman sums in our DFT code (100 atoms): 2,518 s on 16 vCPUs (AMD EPYC).", "r²SCAN+rVV10 relaxation, perturbation theory and Allen–Feldman sums in our DFT code (100 atoms): 2,694 s on 16 vCPUs (AMD EPYC)."]}